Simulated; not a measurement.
{"formula": "Ti6CoP2", "space_group": "P-62m", "property": "altermagnetism and spin splitting", "method": {"name": "r²SCAN", "program": "dft", "known_error": "Its classing of a given order agreed with a second analysis for all 137 antiferromagnets in our tests, so it is as sure as the calculated order and structure."}, "notes": ["The remaining notes are on the crystal's structure and ground state.", "r²SCAN puts the magnetic metals Cr, Fe and Co too low in energy beside many of their compounds, so one that has been made can seem unstable, most of all where that element is among its competing phases."], "caution": "The crystal's structure or ground state is in some doubt; see the notes after the results.", "values": {"is_altermagnet": false, "largest_spin_moment_within_a_sphere_μB": 0.35}, "structure": {"cell": {"a": 6.814, "c": 3.281}, "sites": [["Ti", "3f", 0.4144, 0, 0], ["Ti", "3g", 0.7466, 0, 0.5], ["Co", "1a", 0, 0, 0], ["P", "2d", "1/3", "2/3", 0.5]], "relaxed_in": "r²SCAN", "starting_structure": "a calculated one from the Open Quantum Materials Database"}, "ground_state": {"method": "r²SCAN", "program": "dft", "energy_above_hull_meV_per_atom": 51, "magnetic_order": "antiferromagnetic"}, "notes_on_the_results": {"notes": ["In the calculated order, spins are opposed in all of the Ti1–Ti1 pairs at 3.28 Å and in 2/3 at 3.55 Å. An element's sites are numbered as they come in the structure. The real crystal's pattern can be another.", "It isn't an altermagnet, since a translation takes one spin's atoms to the other's, which makes the two spins' bands the same at every k-point. None of the orders that were searched is one.", "The remaining notes are on the crystal's structure and ground state.", "DFT often gives a metal weak moments that the real one lacks, so this one's may not be real."]}}